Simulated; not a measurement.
{"formula": "Sc2Cu3Al5", "space_group": "Cmc2_1", "property": "orbital make-up of the electronic states", "method": {"name": "r²SCAN, with Löwdin's projections of the states", "program": "our DFT code", "known_error": "In our tests on 61 crystals, our DFT code and VASP agreed within 0.05 eV on a centre and 1 point on a share nine times in ten, but another choice of orbitals often changes a share by 10 to 60% of itself, and typically moves a centre by 0.1 eV, or by 0.3 for an early metal's d and 0.7 for a metal's p."}, "notes": ["Our DFT code projects the states on free atoms' orbitals, made orthogonal by Löwdin's method, and our own script averages over energy, so counts and shares are approximate.", "A shell's centre is the mean energy of the middle 80% of its filled states, over all its element's atoms, and its marks are the means around their 10% and 90% points. Its count includes its share of the bonds, so a formally empty shell has one too.", "Energies are from the Fermi level, and states are counted down to −12 eV, or −17 for Sc 3d and Al 3p. A shell may have gaps between its marks, so its centre is a mean and needn't be a level. Weight in a distant band can pull a mark far out, and the centre too.", "Densities of states are of both spins, and are converged to about 5%, except beside narrow peaks and in dips. Those at the Fermi level are averaged over about 0.1 eV, so beside a steep edge they take in its tail.", "The rest of the states lies in shells that aren't named, such as most elements' outer s, or in no orbital, as between the atoms. Most metals' empty p shells aren't projected on, so their neighbours' counts and shares take in part of that weight.", "The d shell of Sc is wide enough to take in part of the neighbours' states, so its weight in the filled states and at the Fermi level can be too high."], "structure": {"cell": {"a": 4.05, "b": 23.886, "c": 6.528}, "sites": [["Sc", "4a", 0, 0.0199, 0], ["Sc", "4a", 0, 0.3253, 0.0315], ["Cu", "4a", 0, 0.1091, 0.7453], ["Cu", "4a", 0, 0.2723, 0.5417], ["Cu", "4a", 0, 0.4535, 0.7798], ["Al", "4a", 0, 0.0988, 0.3588], ["Al", "4a", 0, 0.2077, 0.8363], ["Al", "4a", 0, 0.2097, 0.242], ["Al", "4a", 0, 0.3765, 0.5095], ["Al", "4a", 0, 0.4459, 0.168]], "relaxed_in": "r²SCAN", "starting_structure": "a calculated one from the Alexandria database"}, "values": {"filled_shells": {"Sc 3d": {"electrons_per_atom": 2.0, "centre_eV": -1.94, "lower_mark_eV": -5.4, "upper_mark_eV": -0.3}, "Cu 3d": {"electrons_per_atom": 9.7, "centre_eV": -3.98, "lower_mark_eV": -4.8, "upper_mark_eV": -3.1}, "Al 3p": {"electrons_per_atom": 2.5, "centre_eV": -3.33, "lower_mark_eV": -7.2, "upper_mark_eV": -0.7}}, "states_at_the_fermi_level_per_eV_per_atom": 0.37, "mean_states_per_eV_per_atom_in_ranges_from_the_fermi_level": {"−1.5 to 0 eV": 0.45, "−0.3 to 0 eV": 0.36, "0 to 0.3 eV": 0.3, "0 to 1.5 eV": 0.42}, "shares_at_the_fermi_level_percent": {"Sc 3d": 42, "Al 3p": 36, "Cu 3d": 5, "the rest": 17}, "states_at_the_fermi_level_per_eV_per_atom_of_its_element": {"Sc 3d": 0.77, "Cu 3d": 0.066, "Al 3p": 0.27}}, "ground_state": {"method": "r²SCAN", "program": "our DFT code", "energy_above_hull_meV_per_atom": 20, "magnetic_order": "none"}, "notes_on_the_results": {"notes": ["Within 1.5 eV of the Fermi level the density of states, per eV and atom and averaged over about 0.1 eV, is highest (0.81) at the upper end of that range. Within 1.5 eV of the Fermi level it is lowest (0.26) at +0.60 eV."]}, "run_times": {"this_property": ["Our DFT code, r²SCAN single point with density of states (20 atoms, 486 k-points, 2,890-point k-mesh for the density of states): 2.8 min on 16 vCPUs (AMD EPYC)."]}}